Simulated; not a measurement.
{"conductor": "Ir (fcc)", "space_group": "Fm-3m (225)", "shape": "a free-standing (110) film", "atoms_in_the_bare_cut's_repeat": "Ir8", "cover_on_the_upper_face": "F", "nominal_thickness_nm_at_r²SCAN's_lattice": 1.09, "series": ["The (110) films of Ir (fcc), with F on the upper face", "Covers on the 1.09 nm (110) film of Ir (fcc)"], "about": "The ballistic conductance counts the channels that are open along the current, with the atoms at rest. It's the most that this perfect periodic structure could pass, with ideal contacts, and isn't a resistivity: a real line conducts far less once it's longer than a mean free path, and roughness can scatter its surface's states most.", "method": "Plane-wave PAW DFT in VASP, in r²SCAN, PBEsol, RPBE and PBEsol+SOC, at 450 eV, with the datasets F and Ir, about 13 Å of vacuum and no dipole correction. The structure is r²SCAN's, and in PBEsol and RPBE it's scaled evenly to that method's own bulk volume, without being relaxed again. PBEsol+SOC adds spin–orbit coupling to PBEsol's converged potential, without further self-consistency. The self-consistent run, which gives the work function, has a Gaussian smearing of 0.06 eV, and k-points that span 60 Å or more. In its fixed potential we took the bands and their slopes at 204 k-points in r²SCAN. Our own script then continued each level linearly across its cell of that mesh, found the chemical potential at 300 K, and averaged the number of open channels over the electrons' energies. The bulk's values are calculated likewise, along the same direction. The nominal thickness is that of a layer that holds the conductor's atoms at the bulk's mean volume for an atom. The adsorption energy is over the bare film and half of a molecule of F2, at 0 K and with no zero-point energy, so a negative one binds. 1 fΩ m² is 10⁻¹⁵ Ω m², and one quantum is 77.5 µS.", "structure_found_by": "It's a flat cut through the crystal. It keeps r²SCAN's bulk lattice along its plane, in the shortest repeat. PBEsol relaxed all its atoms, both as cut and from a shaken start with no symmetry. The shaken one ended no lower, to within 5 meV, so r²SCAN then relaxed the other. Longer repeats and other packings weren't searched, so it needn't be the lowest form, and a real film might reconstruct or break up. One F atom in each repeat was then set on the upper face at 6 places in turn, and the whole film was shaken and relaxed in PBEsol. Those ended up to 0.37 eV apart, and r²SCAN relaxed the lowest, in any symmetry that it nearly had and that cost it no energy. Other coverages, other orders and starts beneath the face weren't tried. The cover has one atom in each repeat of the bare film, or 9.5 per nm². It's perfectly ordered, so it changes the bands but scatters nothing. Its atoms lie 2.7 Å apart, in rows that are 3.9 Å apart and run at 0° to [1-10] and 90° to [001]. r²SCAN's relaxation has 0.1 eV of smearing, and k-points that span 40 Å or more. With those it also tried a start with parallel moments and one with mixed signs. The cell is 0.004 eV lower with moments, so it was relaxed again with them, and the other methods start from those. Each method's final run also started from larger moments, whose state is taken, with no further relaxation, if it's over 3 meV lower. Another magnetic order may be lower still. The bare film, with which it's compared, is magnetic.", "tests": "Our sums gave free electrons' exact conductance within 1% in one, two and three dimensions, but they can miscount at a node or a small gap, usually upwards, unless the mesh there is very fine. Several metals' bulk conductances are within about 1% of those that a second code, our DFT code, gave by another method, and CoSi's and CuAl2's within 3%. A finer mesh moved most tested bulks' by at most about 1%. In seven films, of Cu, Ru, Mo, NiAl, MoP, CoSi and NbAs, a cutoff of 600 eV, 5 Å more vacuum, denser k-points or a finer mesh for the bands moved r²SCAN's conductance by at most 1.1%, its excess energy by 0.4% and its work function by 0.03 eV (0.7%). ", "lab_check": "The conductance hasn't been checked against measurements. The work functions missed our check, on 24 clean faces of ten elements, in films of 1.5 nm or more, against Derry, Kern and Worth's recommended values (as arXiv:1902.07811 quotes them). On average r²SCAN's were 0.28 eV (5.9%) off, PBEsol's 0.20 eV (4.2%) and RPBE's 0.41 eV (8.7%), mostly too low, where our mark was 5%. Their changes between faces were 38 to 43% off, against a mark of 35%, though about 89% had the right sign.", "doubts": ["Some of these results are doubtful; see the notes after them."], "results": {"r²SCAN": {"ballistic_conductance_along": {"[1-10]": {"in_quanta_of_2e2_over_h_per_nm_of_width": 17.8, "per_area_of_the_cross_section_per_fOhm_m2": 1.27, "the_bulk's_per_fOhm_m2": 2.01, "over_the_bulk's": 0.633, "over_the_bare_film's": 0.826, "quanta_with_the_chemical_potential_shifted_by_eV": {"-0.2": 18.1, "-0.1": 17.9, "+0.1": 18.8, "+0.2": 19.8}, "percent_in_the_up_spin": 52, "conductivity_over_the_bulk's_if_all_states_had_one_lifetime": 0.459}, "[001]": {"in_quanta_of_2e2_over_h_per_nm_of_width": 11.5, "per_area_of_the_cross_section_per_fOhm_m2": 0.82, "the_bulk's_per_fOhm_m2": 2.02, "over_the_bulk's": 0.406, "over_the_bare_film's": 0.657, "quanta_with_the_chemical_potential_shifted_by_eV": {"-0.2": 11.5, "-0.1": 11.2, "+0.1": 11.9, "+0.2": 12.0}, "percent_in_the_up_spin": 51, "conductivity_over_the_bulk's_if_all_states_had_one_lifetime": 0.182}}, "density_of_states_at_the_chemical_potential_per_eV_and_atom_of_the_conductor": 1.04, "the_bulk's_density_of_states": 0.876, "mean_of_the_two_faces'_work_functions_eV": 6.23, "adsorption_energy_eV_per_atom": -2.95, "moments_in_the_atoms'_spheres_muB": {"least": -0.01, "most": 0.38, "sum": 0.61}}, "PBEsol": {"lengths_scaled_by": 0.9951, "ballistic_conductance_along": {"[1-10]": {"in_quanta_of_2e2_over_h_per_nm_of_width": 18.8, "per_area_of_the_cross_section_per_fOhm_m2": 1.35, "the_bulk's_per_fOhm_m2": 2.04, "over_the_bulk's": 0.659, "over_the_bare_film's": 0.808, "quanta_with_the_chemical_potential_shifted_by_eV": {"-0.2": 17.4, "-0.1": 17.3, "+0.1": 18.9, "+0.2": 19.8}, "conductivity_over_the_bulk's_if_all_states_had_one_lifetime": 0.458}, "[001]": {"in_quanta_of_2e2_over_h_per_nm_of_width": 12.6, "per_area_of_the_cross_section_per_fOhm_m2": 0.898, "the_bulk's_per_fOhm_m2": 2.06, "over_the_bulk's": 0.436, "over_the_bare_film's": 0.64, "quanta_with_the_chemical_potential_shifted_by_eV": {"-0.2": 11.7, "-0.1": 11.0, "+0.1": 11.8, "+0.2": 11.1}, "conductivity_over_the_bulk's_if_all_states_had_one_lifetime": 0.194}}, "density_of_states_at_the_chemical_potential_per_eV_and_atom_of_the_conductor": 1.18, "the_bulk's_density_of_states": 0.895, "mean_of_the_two_faces'_work_functions_eV": 6.17, "adsorption_energy_eV_per_atom": -2.87, "moments_in_the_atoms'_spheres_muB": "none"}, "RPBE": {"lengths_scaled_by": 1.0091, "ballistic_conductance_along": {"[1-10]": {"in_quanta_of_2e2_over_h_per_nm_of_width": 18.6, "per_area_of_the_cross_section_per_fOhm_m2": 1.31, "the_bulk's_per_fOhm_m2": 1.99, "over_the_bulk's": 0.659, "over_the_bare_film's": 0.802, "quanta_with_the_chemical_potential_shifted_by_eV": {"-0.2": 17.4, "-0.1": 17.1, "+0.1": 18.8, "+0.2": 19.7}, "conductivity_over_the_bulk's_if_all_states_had_one_lifetime": 0.457}, "[001]": {"in_quanta_of_2e2_over_h_per_nm_of_width": 12.4, "per_area_of_the_cross_section_per_fOhm_m2": 0.875, "the_bulk's_per_fOhm_m2": 2.01, "over_the_bulk's": 0.435, "over_the_bare_film's": 0.633, "quanta_with_the_chemical_potential_shifted_by_eV": {"-0.2": 11.7, "-0.1": 10.9, "+0.1": 11.7, "+0.2": 11.2}, "conductivity_over_the_bulk's_if_all_states_had_one_lifetime": 0.19}}, "density_of_states_at_the_chemical_potential_per_eV_and_atom_of_the_conductor": 1.26, "the_bulk's_density_of_states": 0.967, "mean_of_the_two_faces'_work_functions_eV": 6.04, "adsorption_energy_eV_per_atom": -2.6, "moments_in_the_atoms'_spheres_muB": "none"}, "PBEsol+SOC": {"lengths_scaled_by": 0.9951, "ballistic_conductance_along": {"[1-10]": {"in_quanta_of_2e2_over_h_per_nm_of_width": 17.9, "per_area_of_the_cross_section_per_fOhm_m2": 1.28, "the_bulk's_per_fOhm_m2": 1.94, "over_the_bulk's": 0.659, "over_the_bare_film's": 0.951, "quanta_with_the_chemical_potential_shifted_by_eV": {"-0.2": 16.0, "-0.1": 16.3, "+0.1": 17.8, "+0.2": 18.2}, "conductivity_over_the_bulk's_if_all_states_had_one_lifetime": 0.454}, "[001]": {"in_quanta_of_2e2_over_h_per_nm_of_width": 11.7, "per_area_of_the_cross_section_per_fOhm_m2": 0.837, "the_bulk's_per_fOhm_m2": 1.95, "over_the_bulk's": 0.43, "over_the_bare_film's": 0.809, "quanta_with_the_chemical_potential_shifted_by_eV": {"-0.2": 10.5, "-0.1": 10.5, "+0.1": 10.8, "+0.2": 10.8}, "conductivity_over_the_bulk's_if_all_states_had_one_lifetime": 0.177}}, "density_of_states_at_the_chemical_potential_per_eV_and_atom_of_the_conductor": 1.19, "the_bulk's_density_of_states": 0.91}}, "agreement_on_the_conductance_per_area": {"[1-10]": {"range_across_methods_as_percent_of_their_mean": 6, "it_is": "below the bulk's in every method"}, "[001]": {"range_across_methods_as_percent_of_their_mean": 9, "it_is": "below the bulk's in every method"}}, "inside_the_film": {"about": "In r²SCAN. The shares of the conductance along [1-10] weigh each state by its projections on the atoms' spheres, which favour d orbitals.", "layers": 8, "spacings_of_the_top_layers_in_the_bulk_and_here_A": [[1.362, 1.227], [1.362, 1.4], [1.362, 1.411]], "the_cover": {"atoms_per_nm2": 9.5, "height_over_the_conductor's_highest_atom_A": 1.7, "bonds_within_1.25_times_its_shortest_A": {"Ir": [1.9]}, "percent_of_the_conductance": 1.5}, "percent_of_the_conductance_by_layer_from_the_top": [["Ir", 13.5], ["Ir", 12.8], ["Ir", 9.9], ["Ir", 11.7], ["Ir", 11.2], ["Ir", 9.3], ["Ir", 13.8], ["Ir", 16.2]]}, "structure_in_r²SCAN": {"repeat_A": [[2.724, 0.0, 0.0], [0.0, 3.8524, 0.0]], "currents'_directions": {"[1-10]": [1.0, 0.0, 0.0], "[001]": [0.0, 1.0, 0.0]}, "atoms_A": [["Ir", 1.376, 2.031, 7.609], ["Ir", 0.014, 0.103, 8.759], ["Ir", 1.376, 2.019, 10.226], ["Ir", 0.014, 0.099, 11.573], ["Ir", 1.376, 2.033, 12.885], ["Ir", 0.014, 0.103, 14.296], ["Ir", 1.376, 1.982, 15.695], ["Ir", 0.014, 0.117, 16.923], ["F", 0.014, -0.724, 18.627]], "their_moments_muB": [0.4, 0.19, -0.01, 0.02, 0.02, -0.01, 0.01, 0.02, 0.0]}, "notes_on_the_results": {"doubts": ["It has moments in r²SCAN, unlike the bulk in these runs. r²SCAN tends to overestimate a metal's moments, so they may be too large or spurious.", "The methods differ by over half on the largest moment, which is part of their spread.", "Of the bare film. A start with moments didn't settle or gave no result, so a lower magnetic state may be missed."]}, "run_times": ["r²SCAN relaxation of a bulk crystal, in VASP, 2 runs (1 atoms): 13 to 29 s each on 16 vCPUs (AMD EPYC).", "r²SCAN bands of a bulk crystal, in VASP (1 atoms): 200 s on 16 vCPUs (AMD EPYC).", "PBEsol relaxation of a bulk crystal, in VASP, 2 runs (1 atoms): 6 to 26 s each on 16 vCPUs (AMD EPYC).", "PBEsol bands of a bulk crystal, in VASP (1 atoms): 95 s on 16 vCPUs (AMD EPYC).", "RPBE relaxation of a bulk crystal, in VASP, 2 runs (1 atoms): 7 to 15 s each on 16 vCPUs (AMD EPYC).", "RPBE bands of a bulk crystal, in VASP (1 atoms): 379 s on 16 vCPUs (AMD EPYC).", "PBEsol bands with spin–orbit coupling of a bulk crystal, in VASP (1 atoms): 740 s on 16 vCPUs (AMD EPYC).", "PBEsol relaxation of a film, in VASP, 9 runs (8 to 9 atoms): 50 to 1,385 s each on 16 vCPUs (AMD EPYC, Intel Xeon).", "r²SCAN relaxation of a film, in VASP, 4 runs (8 to 9 atoms): 339 to 953 s each on 16 vCPUs (AMD EPYC).", "r²SCAN single point of a film, in VASP, 8 runs (8 to 9 atoms): 349 to 1,521 s each on 16 vCPUs (AMD EPYC).", "r²SCAN bands of a film, in VASP, 2 runs (8 to 9 atoms): 1,954 to 3,052 s each on 16 vCPUs (AMD EPYC).", "r²SCAN single point of a bulk crystal, in VASP (1 atoms): 80 s on 16 vCPUs (AMD EPYC).", "PBEsol bands of a film, in VASP, 2 runs (8 to 9 atoms): 640 to 1,241 s each on 16 vCPUs (AMD EPYC, Intel Xeon).", "PBEsol single point of a film, in VASP, 3 runs (8 to 9 atoms): 286 to 326 s each on 16 vCPUs (AMD EPYC, Intel Xeon).", "PBEsol single point of a bulk crystal, in VASP (1 atoms): 35 s on 16 vCPUs (Intel Xeon).", "RPBE bands of a film, in VASP, 2 runs (8 to 9 atoms): 918 to 926 s each on 16 vCPUs (AMD EPYC).", "RPBE single point of a film, in VASP, 3 runs (8 to 9 atoms): 300 to 373 s each on 16 vCPUs (AMD EPYC, Intel Xeon).", "RPBE single point of a bulk crystal, in VASP (1 atoms): 23 s on 16 vCPUs (Intel Xeon).", "PBEsol bands with spin–orbit coupling of a film, in VASP, 2 runs (8 to 9 atoms): 1,031 to 1,387 s each on 16 vCPUs (AMD EPYC, Intel Xeon).", "PBEsol relaxation of a film, in VASP, which ended unfinished, 2 runs (9 atoms): 1,224 to 1,849 s each on 16 vCPUs (AMD EPYC).", "r²SCAN relaxation of a molecule, in VASP, 2 runs (2 atoms): 22 to 31 s each on 16 vCPUs (AMD EPYC).", "r²SCAN single point of a molecule, in VASP (2 atoms): 42 s on 16 vCPUs (AMD EPYC).", "PBEsol relaxation of a molecule, in VASP, 2 runs (2 atoms): 6 to 47 s each on 16 vCPUs (AMD EPYC).", "PBEsol single point of a molecule, in VASP (2 atoms): 12 s on 16 vCPUs (AMD EPYC).", "RPBE relaxation of a molecule, in VASP, 2 runs (2 atoms): 8 to 17 s each on 16 vCPUs (AMD EPYC).", "RPBE single point of a molecule, in VASP (2 atoms): 12 s on 16 vCPUs (AMD EPYC)."]}